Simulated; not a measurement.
{"formula": "KOsTeO6", "space_group": "P312", "property": "magnetic ground state among collinear orders", "method": {"name": "r²SCAN", "program": "dft", "known_error": "On insulators without a U in our tests, it told rightly whether a magnet has a net moment or is an antiferromagnet in 124 of 135, missed measured ordered moments by 0.4 μB on average, and gave an order to 9 of 22 that really have none. Its competing phases and elements may have used any of our builds. Put on one zero, their energies agreed within 0.13 meV per atom in nine of ten, but about one magnetic run in fifty ended in another state."}, "notes": ["The moments are spins alone, and a site's is that within a sphere whose radius is about 0.4 of its atom's shortest bond. That holds only a third to three quarters of a 4d or 5d ion's spin.", "The values with spin–orbit coupling rest on a further run, with no atom moved and the spins started along c. All the others leave it out.", "The magnetic orders were compared without spin–orbit coupling, which is strong on Os, and can change which is lowest."], "caution": "Some of these results are doubtful; see the notes after them.", "values": {"magnetic_order": "antiferromagnetic", "kind_of_order_is_decided_in_this_method": true, "net_moment_μB_per_formula_unit": 0.0, "site_moments_μB": {"Os": [1.29, -1.29], "O": [0.1, -0.1]}, "with_spin_orbit": {"sizes_of_spin_moments_μB": {"Os": 1.24}}, "without_it_on_the_same_k_points": {"sizes_of_spin_moments_μB": {"Os": 1.29}}, "list_of_orders": [{"order": "spins opposed in 2/3 of the Os–Os pairs at 5.22 Å and half at 5.96 Å", "energy_meV_per_magnetic_atom": -60}, {"order": "the ground state's order (spins opposed in 2/3 of the Os–Os pairs at 5.22 Å and all at 5.96 Å)", "energy_meV_per_magnetic_atom": -60}, {"order": "spins opposed in 2/3 of the Os–Os pairs at 5.22 Å and none at 5.96 Å", "energy_meV_per_magnetic_atom": -60}, {"order": "spins opposed in none of the Os–Os pairs at 5.22 Å and all at 5.96 Å", "energy_meV_per_magnetic_atom": -0.3}, {"order": "parallel spins", "energy_meV_per_magnetic_atom": 0}]}, "structure": {"cell": {"a": 5.223, "c": 5.964}, "sites": [["K", "1a", 0, 0, 0], ["Os", "1d", "1/3", "2/3", 0.5], ["Te", "1f", "2/3", "1/3", 0.5], ["O", "6l", -0.0014, 0.3759, 0.6796]], "relaxed_in": "r²SCAN", "starting_structure": "a calculated one from the Alexandria database"}, "ground_state": {"method": "r²SCAN", "program": "dft", "energy_above_hull_meV_per_atom": 3}, "notes_on_the_results": {"notes": ["By their coarse meshes of k-points, the list's energies can be several meV off.", "Spins are opposed in 2/3 of the Os–Os pairs at 5.22 Å and in all at 5.96 Å. The spins form alternating (101) layers, 3.6 Å apart.", "This is the lowest state found from six collinear starts. The list's distances and energies, per Os, are from rougher runs with fewer k-points, on the structure relaxed from parallel spins. With the two compared states relaxed and with the full k-points, this state lies 63 meV per Os below parallel spins. The order that is lowest in the list has no final run to set against this one, so the pattern of the opposed spins is in doubt. The list leaves out the state without moments, which lies at +677.", "By our own fit to the orders' energies, the Os–Os pairs at 5.22 Å favour opposed spins, yet this order has 1/3 of them parallel. So a non-collinear order, which this search leaves out, is likely to be lower.", "Without a U, the gap in r²SCAN of a compound with moments on an open d shell can be several times too narrow."]}}